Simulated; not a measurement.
{"material": "amorphous La₈₀Si₂₀ oxynitride with 32% N", "family": "amorphous high-κ oxides", "design": {"base": "La", "second": "Si", "second_percent": 20, "third": null, "third_percent": 0, "fourth": null, "fourth_percent": 0, "nitrogen": 32}, "nominal_atomic_percent": {"La": 33.62, "N": 18.55, "O": 39.42, "Si": 8.41}, "method": "One cell of this glass, which learned potentials quenched from the melt and DFT then relaxed. One cell's values scatter about the glass's. Springs kept the hot anions from pairing. So fast a quench leaves more disorder than a real glass has, and the composition may really crystallise or unmix. VASP then calculated the cells in r²SCAN+rVV10 at one k-point, without spin. A cell counts as relaxed if no force is over 0.15 eV/Å. A learned potential proposes how the ions follow a strain or a field, and directions in which it slides are pinned. That can leave one cell's modulus a fifth too high. The moduli are Voigt's averages, an upper bound. Neighbours are counted within 1.32 times the cation's usual distance to its three nearest anions, and their means are over the cations. The mean bond length averages each kind of bond's median. The formation energy is from the elements' crystals and molecules, whose runs had their own cutoff and k-meshes, with no correction. The electrons' responses are plain r²SCAN's. The spectrum is of independent electrons on a finer mesh, with the empty bands raised by HSE06's shift. Tauc's line is fitted where α is 30,000 to 200,000 per cm, and no gap is given where it ends well below the cells' lowest transitions. The index is at 633 nm, from ε∞ in a finite field, with that spectrum's dispersion.", "check_against_measurements": {"summary": "Against measurements on dense films and bulk glasses of oxides and oxynitrides, this method's mean error, and its root-mean-square error in a change, were: density 1% low and 5% (45 cases); Young's modulus 18% low and 21% (29 cases); index 1% high and 3% (34 cases); dielectric constant κ 3% low and 37% (76 cases); Tauc gap 13% low and 23% (31 cases, and 1 with no value). Over amorphous materials of all sorts, they were 1% high and 2% for 50 bond lengths, and 1% high and 13% for 53 coordination numbers. No formation energy or thermal conductivity was compared.", "properties": {"density": {"bar": "met", "least_change_taken_as_resolved": "12%"}, "Young's modulus": {"bar": "missed, with an error in a change of 21% (23% among films), against a bar of 11% and 64% for predicting no change", "least_change_taken_as_resolved": "26%"}, "refractive index": {"bar": "missed, with an error in a change of 4.1% among films, against a bar of 3.5% and 19% for predicting no change", "least_change_taken_as_resolved": "7%"}, "dielectric constant κ": {"bar": "missed, with an error in a change of 37% (45% among films), against a bar of 15% and 90% for predicting no change", "least_change_taken_as_resolved": "57%"}, "Tauc gap": {"bar": "missed, with an error in a change of 23%, against a bar of 9% and 39% for predicting no change", "least_change_taken_as_resolved": "26%"}, "mean bond length": {"bar": "missed, with an error in a change of 2.7% among films, against a bar of 2% and 22% for predicting no change", "least_change_taken_as_resolved": "4%"}, "mean coordination number": {"bar": "missed, with an error in a change of 13% (15% among films), against a bar of 10% and 69% for predicting no change", "least_change_taken_as_resolved": "17%"}}}, "known_limit": "In the comparison with measurements, five of nine films with much La or Zr had a calculated κ of 1.6 to 1.8 times the measured one, though two of LaLuO₃ had a third too little. So a rise in κ that comes from adding either may not be real.", "atoms_in_the_cell": {"La": 34, "N": 18, "O": 40, "Si": 8}, "density_g_per_cm3": 5.749, "youngs_modulus_gpa": 77.217, "mean_coordination": 5.738, "mean_bond_length_angstrom": 2.386, "formation_energy_ev_per_atom": -2.882, "static_dielectric_constant": 22.858, "refractive_index": 2.208, "tauc_gap_ev": 3.33, "bulk_modulus_gpa": 81.318, "shear_modulus_gpa": 28.775, "electronic_dielectric_constant": 4.62, "hse06_gap_between_levels_at_gamma_ev": 3.297, "failures": [], "structure_from_the_learned_potential": {"cubic_cell_side_angstrom": 11.924, "positions_angstrom": {"La": [[5.371, 8.457, 11.637], [9.607, 8.035, 5.421], [2.948, 5.092, 0.115], [2.564, 11.478, 1.882], [10.307, 11.319, 3.463], [0.042, 5.683, 3.297], [11.891, 9.562, 8.447], [0.517, 2.721, 5.941], [3.285, 7.455, 8.899], [3.853, 3.029, 3.937], [2.608, 5.97, 5.961], [9.483, 4.187, 0.313], [8.814, 2.821, 4.1], [9.473, 4.349, 7.645], [6.185, 5.281, 6.693], [7.399, 2.153, 10.219], [11.2, 1.937, 9.753], [11.562, 10.978, 11.742], [9.76, 0.2, 6.989], [3.457, 11.43, 9.608], [6.471, 1.275, 6.68], [5.919, 8.065, 3.882], [2.646, 7.902, 2.25], [6.205, 0.61, 2.45], [6.091, 5.289, 1.399], [8.566, 10.672, 10.174], [8.979, 7.282, 9.81], [3.65, 2.911, 8.157], [6.155, 9.144, 7.51], [9.198, 8.468, 1.366], [0.994, 9.146, 5.214], [0.172, 7.124, 11.388], [3.39, 11.625, 5.66], [0.218, 2.246, 2.355]], "N": [[10.91, 1.496, 4.426], [7.798, 0.494, 8.456], [4.73, 7.224, 6.784], [11.886, 5.474, 9.255], [7.401, 5.819, 8.764], [10.748, 8.985, 10.591], [9.963, 1.497, 11.8], [9.482, 10.865, 1.073], [2.895, 7.599, 11.343], [5.705, 10.976, 5.833], [8.178, 7.449, 3.268], [1.22, 7.455, 7.485], [1.231, 6.127, 1.391], [5.013, 7.448, 1.872], [7.23, 4.354, 11.372], [1.183, 3.483, 10.986], [3.692, 10.323, 0.035], [1.744, 7.106, 4.261]], "O": [[1.232, 9.335, 0.677], [8.185, 11.911, 5.096], [7.895, 3.199, 6.399], [10.634, 3.866, 2.379], [1.924, 10.524, 7.065], [9.36, 3.413, 9.726], [4.252, 4.131, 1.846], [1.271, 0.682, 10.758], [2.708, 5.068, 9.362], [2.563, 10.057, 3.778], [8.62, 1.17, 2.353], [6.496, 5.703, 4.3], [0.232, 11.798, 2.103], [4.253, 4.132, 6.136], [0.081, 5.16, 6.486], [1.275, 3.141, 8.335], [7.726, 8.636, 11.474], [10.9, 8.832, 3.682], [7.397, 0.513, 0.129], [5.751, 3.77, 9.088], [1.818, 9.684, 10.006], [8.116, 4.714, 2.525], [6.792, 10.415, 3.346], [9.952, 6.475, 0.184], [6.323, 2.184, 3.999], [3.976, 0.766, 3.276], [1.411, 3.777, 3.916], [2.665, 1.873, 5.812], [7.691, 9.271, 5.518], [4.742, 9.365, 9.317], [10.705, 11.565, 9.158], [10.794, 10.02, 6.296], [3.497, 1.928, 10.466], [4.408, 0.757, 7.85], [10.392, 6.982, 7.612], [10.652, 2.277, 7.453], [9.153, 5.461, 4.901], [8.211, 9.117, 8.596], [2.269, 1.886, 0.986], [5.285, 6.052, 10.703]], "Si": [[8.058, 5.844, 3.733], [11.912, 6.298, 7.714], [2.088, 2.018, 11.297], [2.462, 9.233, 11.471], [6.442, 5.062, 9.989], [1.221, 4.345, 9.474], [8.936, 0.554, 0.832], [7.089, 10.694, 4.94]]}}, "structure_relaxed_by_dft": {"cubic_cell_side_angstrom": 11.903, "positions_angstrom": {"La": [[5.352, 8.498, 11.596], [9.574, 8.001, 5.482], [2.831, 5.019, 0.168], [2.554, 11.448, 1.885], [10.302, 11.367, 3.519], [0.011, 5.78, 3.354], [11.855, 9.517, 8.396], [0.524, 2.748, 5.942], [3.353, 7.366, 8.926], [3.872, 3.047, 3.924], [2.698, 5.886, 5.989], [9.492, 4.219, 0.327], [8.724, 2.848, 4.07], [9.462, 4.344, 7.633], [6.265, 5.252, 6.595], [7.462, 2.166, 10.271], [11.159, 1.895, 9.723], [11.527, 10.917, 11.747], [9.731, 0.211, 6.925], [3.301, 11.343, 9.476], [6.445, 1.286, 6.776], [5.848, 8.124, 3.915], [2.68, 7.831, 2.232], [6.172, 0.64, 2.413], [6.065, 5.321, 1.43], [8.573, 10.657, 10.126], [8.941, 7.261, 9.789], [3.664, 2.908, 8.167], [6.139, 9.158, 7.479], [9.092, 8.422, 1.354], [1.091, 8.982, 5.228], [0.18, 7.126, 11.341], [3.362, 11.622, 5.672], [0.241, 2.302, 2.378]], "N": [[10.867, 1.488, 4.442], [7.798, 0.529, 8.488], [4.787, 7.196, 6.739], [11.887, 5.482, 9.236], [7.529, 5.697, 8.651], [10.693, 8.956, 10.571], [9.845, 1.406, 11.695], [9.471, 10.799, 1.112], [2.901, 7.559, 11.36], [5.666, 10.989, 5.812], [8.156, 7.527, 3.359], [1.287, 7.418, 7.45], [1.155, 6.091, 1.387], [5.077, 7.498, 1.868], [7.192, 4.412, 11.34], [1.119, 3.432, 10.954], [3.63, 10.314, 0.022], [1.952, 6.994, 4.273]], "O": [[1.213, 9.291, 0.727], [8.096, 0.134, 5.058], [7.893, 3.142, 6.36], [10.602, 3.882, 2.391], [1.989, 10.565, 7.272], [9.41, 3.463, 9.763], [4.171, 4.23, 1.869], [1.216, 0.639, 10.776], [2.713, 5.011, 9.386], [2.592, 9.977, 3.775], [8.635, 1.162, 2.34], [6.381, 5.736, 4.175], [0.231, 11.79, 2.143], [4.361, 4.059, 6.129], [11.892, 5.172, 6.457], [1.276, 3.147, 8.288], [7.694, 8.616, 11.431], [11.139, 8.214, 3.841], [7.331, 0.443, 0.161], [5.763, 3.766, 9.034], [1.707, 9.571, 10.036], [8.14, 4.819, 2.512], [6.79, 10.449, 3.322], [9.905, 6.474, 0.166], [6.305, 2.379, 3.754], [3.956, 0.766, 3.303], [1.399, 3.746, 3.929], [2.654, 1.886, 5.822], [7.751, 9.4, 5.533], [4.709, 9.362, 9.27], [10.699, 11.505, 9.062], [10.825, 10.061, 6.107], [3.437, 1.878, 10.402], [4.365, 0.727, 7.835], [10.441, 7.077, 7.641], [10.627, 2.246, 7.448], [8.935, 5.468, 5.023], [8.217, 9.093, 8.535], [2.269, 1.901, 0.98], [5.354, 6.19, 10.445]], "Si": [[7.985, 5.909, 3.745], [0.024, 6.302, 7.7], [2.052, 1.985, 11.264], [2.433, 9.19, 11.479], [6.473, 5.073, 9.892], [1.202, 4.317, 9.459], [8.89, 0.486, 0.84], [7.06, 10.757, 4.918]]}}, "run_times": ["melt and quench on the learned potential PET-MAD-S 1.6 (with VASP's single points, to correct its pressure), 6 runs (100 to 102 atoms): 7,556 to 8,958 s each on 4 vCPUs (AMD EPYC).", "r²SCAN+rVV10 relaxation in VASP, 6 runs (100 to 102 atoms): 513 to 2,662 s each on 16 vCPUs (AMD EPYC, Intel Xeon).", "r²SCAN response to a field in VASP, 4 runs (100 to 102 atoms): 2,534 to 4,702 s each on 16 vCPUs (AMD EPYC, Intel Xeon).", "r²SCAN+rVV10 force constants in VASP, 4 runs (100 to 102 atoms): 1,033 to 2,000 s each on 16 vCPUs (Intel Xeon).", "r²SCAN+rVV10 elastic constants in VASP, 6 runs (100 to 102 atoms): 1,770 to 2,885 s each on 16 vCPUs (AMD EPYC, Intel Xeon).", "HSE06 levels in VASP, 4 runs (100 to 102 atoms): 316 to 801 s each on 16 vCPUs (AMD EPYC, Intel Xeon).", "r²SCAN optical spectrum in VASP, 4 runs (100 to 102 atoms): 1,614 to 2,382 s each on 16 vCPUs (AMD EPYC)."]}